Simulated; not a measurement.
{"formula": "Al11O15N", "space_group": "P1", "property": "vacancy", "of": {"defect": "Al vacancy", "site": ["Al", "1a", 0.7596, 0.7499, 0.738], "charge": 0}, "method": {"name": "r²SCAN supercell, relaxed in a fixed cell", "program": "dft", "known_error": "In 25 pure metals the vacancy's energy was 0.3 eV from the measured one on average and up to 1.1 eV off, and five vacancies other than O's in compounds with a gap were 0.2 to 1.1 eV too low; no alloy or metallic compound was checked, and of magnetic compounds only two oxides, whose O vacancies were 0.3 and 0.9 eV too high."}, "notes": ["It is in a supercell of 108 atoms that repeats every 11.1 Å.", "In the compound the chemical potential of Al is at most its element's, and wherever it is lower, the vacancy costs less by as much.", "Only the neutral defect was calculated, though in a crystal with a gap a charged one may cost less.", "An element's sites are numbered in the order in which the structure lists them.", "The remaining notes are on the crystal's structure and ground state.", "The gap in r²SCAN is typically 20 to 30% too narrow, by our tests."], "caution": "Some of these results are doubtful; see the notes after them.", "values": {"formation_energy_with_its_atom_put_in_its_element_eV": 9.05, "the_same_with_no_atom_moved_eV": 12.09, "element_as": "fcc Al (space group Fm-3m)", "change_of_net_moment_muB": 1.0}, "structure": {"cell": {"a": 5.58, "b": 5.642, "c": 7.872, "alpha": 89.85, "beta": 88.84, "gamma": 89.77}, "sites": [["Al", "1a", 0, 0, 0], ["Al", "1a", 0.0009, 0.4875, 0.0002], ["Al", "1a", 0.0145, 0.2455, 0.6168], ["Al", "1a", 0.0311, 0.7396, 0.3555], ["Al", "1a", 0.2668, 0.2421, 0.2382], ["Al", "1a", 0.2721, 0.7498, 0.7372], ["Al", "1a", 0.5007, 0.745, 0.1191], ["Al", "1a", 0.5196, 0.236, 0.8568], ["Al", "1a", 0.5343, 0.002, 0.4844], ["Al", "1a", 0.5328, 0.4884, 0.4743], ["Al", "1a", 0.7596, 0.7499, 0.738], ["O", "1a", 0.0163, 0.9745, 0.7453], ["O", "1a", 0.0171, 0.5157, 0.7461], ["O", "1a", 0.035, 0.4869, 0.2278], ["O", "1a", 0.0365, 0.9951, 0.2283], ["O", "1a", 0.242, 0.7405, 0.978], ["O", "1a", 0.2484, 0.2436, 0.9927], ["O", "1a", 0.2812, 0.2465, 0.4818], ["O", "1a", 0.283, 0.7342, 0.4968], ["O", "1a", 0.497, 0.4889, 0.245], ["O", "1a", 0.4975, 0.9958, 0.2508], ["O", "1a", 0.5161, 0.5079, 0.7297], ["O", "1a", 0.7531, 0.2488, 0.4987], ["O", "1a", 0.7619, 0.7383, 0.4896], ["O", "1a", 0.7754, 0.7425, 0.9853], ["O", "1a", 0.7877, 0.2458, 0.972], ["N", "1a", 0.5149, 0.9737, 0.727]], "relaxed_in": "r²SCAN", "starting_structure": "a calculated one from the Materials Project"}, "ground_state": {"method": "r²SCAN", "program": "dft", "energy_above_hull_meV_per_atom": 53, "magnetic_order": "none"}, "notes_on_the_results": {"notes": ["Of the sites that DFT relaxed, the cheapest is Al11.", "Relaxing moves the nearest atoms: 1 N by 0.17 Å outwards; 5 O by 0.18 Å outwards on average.", "Some of its spins oppose each other, with up to 0.6 μB on one atom. The crystal's gap in r²SCAN is 5.05 eV, and the vacancy leaves 1.0 empty states in it, about 0.8 eV above the valence band, and 1.0 empty states in it, about 1.1 eV above the valence band, and 1.0 empty states in it, about 2.3 eV above the valence band.", "Many real oxides, nitrides and halides trap a hole on one or two anions beside a cation's vacancy, and a functional without exact exchange tends to spread it. So such a vacancy's empty levels may lie much deeper in the gap, and nothing here shows that it is a shallow acceptor.", "A learned potential (PET-OMat) gave DFT its first guesses, and found no other low minimum by pushing the atoms around this vacancy. Eight further starting structures for DFT, on one of the sites, had a new bond between two of the vacancy's anions, or one anion moved into the empty site. Those gave no clearly lower form. Also relaxed: Al11 from a starting structure with an anion in the empty site, 0.59 eV higher (its largest move is N's 0.81 Å and its shortest new contact is N–O at 1.43 Å); Al6, 1.18 eV higher (its largest move is N's 0.55 Å and its shortest new contact is N–O at 1.65 Å); Al11 from a starting structure with bonded anions, 2.16 eV higher (its largest move is O's 1.22 Å and its shortest new contact is N–O at 1.39 Å); Al11 from a starting structure with an anion in the empty site, 2.28 eV higher. Further sites were relaxed only with that potential, which puts Al9, Al10, Al3 and 6 more higher, though it can misrank them."]}, "run_times": {"this_property": ["The learned potential PET-OMat, relaxations of a supercell with a vacancy (107 atoms, 11 defect positions): 1.9 min on 16 vCPUs (AMD EPYC).", "r²SCAN relaxation in a fixed cell, 23 runs (8 k-points): from 31 s (108 atoms, 5 steps) to 2.5 min (107 atoms, spin-polarised, 10 steps) on 16 vCPUs, summing to 30 min.", "r²SCAN single point, 21 runs: from 15 s (27 atoms, 108 k-points) to 99 s (107 atoms, 3×3×3 k-mesh, spin-polarised) on 16 vCPUs, summing to 16 min.", "r²SCAN single point (27 atoms, 32 k-points): 14 s on 4 vCPUs (AMD EPYC).", "Together these used 13 vCPU-hours.", "Its runs, timed or not, include those on the perfect crystal, but not any shared ones behind its element's energy."]}}